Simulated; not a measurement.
{"formula": "La2TiRh3As4", "space_group": "P-4m2", "property": "optical response and colour of a metal", "method": {"name": "r²SCAN", "program": "dft", "known_error": "In our tests on 21 metals, its reflectance near 633 nm missed the measured one by 4 percentage points in the median, but by 19 to 28 in copper, TiN and AuAl₂, and in an earlier test by 38 in VN."}, "notes": ["The spectrum is that of independent particles, without local fields or spin–orbit coupling. The free electrons' damping isn't calculated, but taken as 0.1 eV. The transitions between bands are smeared by 0.1 eV, and their lifetimes, which would smooth peaks and dips, are left out.", "A reflectance is a flat surface's at normal incidence, and the colour is that of its mirror reflection in daylight. They and ε are means over polarisations. The film is free-standing and has that mean ε, and the sunlight is AM1.5G. The sphere is far smaller than the wavelength, and a value for a range is a mean over photon energy.", "r²SCAN misplaces the f levels of La, so the transitions from or to them are unreliable.", "The lowest plasmon is taken as the first energy at which ε₁ rises through zero with an ε₂ under 2, or under 5 if that zero is sharp. The strongest peak of energy loss can lie far higher. Over 8 eV ε₁ often grazes zero, so the plasmon can be many eV wide, and another zero could have counted. Its energy hasn't been tested against measurement."], "values": {"unscreened_plasma_energy_of_free_electrons_eV": 2.67, "least_unscreened_plasma_energy_over_polarisations_eV": 0.69, "polarisation_of_plasmon_and_onset": "across c", "lowest_plasmon_eV": 16.61, "interband_onset_eV": null, "reflectance_percent": {"450 nm": 41, "550 nm": 45, "633 nm": 50, "650 nm": 51}, "permittivity_at_633_nm": {"ε1": 2.6, "ε2": 18}, "interband_ε2": {"0.5 eV": 45, "0.75 eV": 31, "1 eV": 21, "1.25 eV": 18, "1.5 eV": 20, "2 eV": 17, "3 eV": 12, "5 eV": 9.7}, "colour_CIELAB": {"L*": 73, "a*": 3, "b*": 5, "C*": 6}, "sunlight_absorbed_by_an_opaque_piece_percent": 50, "daylight_through_a_10_nm_film_percent": 30, "width_of_hyperbolic_range_eV": 0.0, "absorption_of_a_small_sphere_in_water_um2_per_um3": {"400 to 700 nm": 16, "700 to 1350 nm": 5.8}, "mean_interband_ε2_from_800_to_2500_nm": 25}, "structure": {"cell": {"a": 4.328, "c": 10.211}, "sites": [["La", "2g", 0, 0.5, 0.2663], ["Ti", "1a", 0, 0, 0], ["Rh", "1b", 0.5, 0.5, 0], ["Rh", "2g", 0, 0.5, 0.6123], ["As", "1c", 0.5, 0.5, 0.5], ["As", "1d", 0, 0, 0.5], ["As", "2g", 0, 0.5, 0.8612]], "relaxed_in": "r²SCAN", "starting_structure": "a calculated one from the Alexandria database"}, "ground_state": {"method": "r²SCAN", "program": "dft", "energy_above_hull_meV_per_atom": 104, "magnetic_order": "none"}, "notes_on_the_results": {"notes": ["The free electrons' plasma energy is 2.67 eV (3.2 across c and 0.7 along c). The plasmon is given for light polarised across c, where the crystal conducts best. That polarisation's ε₁ first rises through zero at 1.18 eV, but with an ε₂ of 18 that is too damped to count as a plasmon. The lowest zero that is sharp, or has little loss, is the plasmon at 16.61 eV.", "Up to 8 eV, the mean ε₂ of the transitions between bands has a local peak of 8.6 at 7.4 eV. For light polarised across c, the ε₂ of the transitions between bands is already over 1 at 0.3 eV, the lowest energy that is looked at, so no onset is given. A clear window, in which it stays under 1 just above the plasmon, is looked for only where the plasmon lies under 5 eV.", "At 633 nm, by axis, ε is −0.21 + 17i across c and 8.1 + 20i along c.", "The absorption of a small sphere of it in water has no strong, clear peak between 0.5 and 5 eV, but rises to 46 μm² per μm³ by 5 eV. The sphere's plasmon needs ε₁ near −3.5 and a small ε₂.", "From 0.3 eV, the lowest energy that is looked at, to 1.18 eV, ε₁ is negative for one polarisation and positive for another, and that is the widest of several such stretches. But to count as hyperbolic it has to be larger in size than ε₂ in both, and no such range is 0.05 eV wide. Within that stretch it comes nearest at 0.40 eV, where ε is −57 + 86i across c and 30 + 43i along c."]}, "run_times": {"this_property": ["r²SCAN single point with independent-particle optics (10 atoms, 294 k-points, 147-point k-mesh for the optics, 173 bands, k·p interpolation between the k-points): 88 s on 4 vCPUs (AMD EPYC)."]}}